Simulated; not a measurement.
{"formula": "ScRuPtAl", "space_group": "F-43m", "property": "plasma frequency and Fermi velocity", "method": {"name": "r²SCAN", "program": "The DFT code and BoltzTraP2 26.3.1", "known_error": "In our tests on 28 metals, its plasma frequencies missed the measured ones by 13% in the median and were mostly too high, most of all in the magnets Fe and FeSn, at 1.7 and 2.6 times the measured."}, "notes": ["BoltzTraP2 interpolated the bands from 286 irreducible k-points. The sums over the Fermi surface are at 300 K, without spin–orbit coupling. The plasma frequency is Drude's, unscreened. All electrons are taken to have one mean free path λ, which isn't calculated. Correlations that make electrons heavier are left out."], "structure": {"cell": {"a": 6.227}, "sites": [["Sc", "4a", 0, 0, 0], ["Ru", "4c", 0.25, 0.25, 0.25], ["Pt", "4d", 0.75, 0.75, 0.75], ["Al", "4b", 0.5, 0.5, 0.5]], "relaxed_in": "r²SCAN", "starting_structure": "a calculated one from the Alexandria database"}, "values": {"plasma_frequency_eV": 2.2, "rms_fermi_velocity_1e5_m_per_s": 5.95, "resistivity_times_mean_free_path_1e-16_ohm_m2": 62.9}, "ground_state": {"method": "r²SCAN", "program": "dft", "energy_above_hull_meV_per_atom": 10, "magnetic_order": "none"}, "notes_on_the_results": {"notes": ["On their own k-mesh, these sums have 0.079 states per eV and atom at the Fermi level."]}, "run_times": {"this_property": ["r²SCAN single point with band energies, 5 runs (4 atoms, 9×9×9 k-mesh): from 6 s (bands at 56 k-points) to 16 s (bands at 320 k-points) on 4 vCPUs, summing to 53 s.", "BoltzTraP2, band interpolation and Boltzmann transport, 3 runs (4 atoms, 5 bands): from 6 s (286 irreducible k-points) to 9 s (56 irreducible k-points) on 4 vCPUs (AMD EPYC), summing to 23 s.", "Together these used 5.1 vCPU-minutes."]}}